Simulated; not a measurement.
{"formula": "ZrV2", "space_group": "Fd-3m", "property": "relaxed structure and ground state", "method": {"name": "RPBE", "program": "dft", "in_general": "The crystal is relaxed with density functional theory in a plane-wave PAW code, using RPBE, a GGA functional, with spin. DFT starts from a learned potential's guess (PET-MAD or PET-OMat) where that lies near the starting structure, and from the starting structure too where the guess goes far. A few collinear magnetic orders are tried wherever a moment survives, and the relaxation keeps the starting symmetry unless such an order lowers it. All this is at 0 K, for perfectly ordered crystals, without zero-point energy, spin–orbit coupling, a Hubbard U or long-range dispersion forces."}, "structure": {"origin_choice": 2, "cell": {"a": 7.412}, "sites": [["Zr", "8a", 0.125, 0.125, 0.125], ["V", "16d", 0.5, 0.5, 0.5]], "relaxed_in": "RPBE", "starting_structure": "a measured one from the Crystallography Open Database", "before_relaxation": {"space_group": "Fd-3m", "origin_choice": 2, "cell": {"a": 7.439}, "sites": [["Zr", "8a", 0.125, 0.125, 0.125], ["V", "16d", 0.5, 0.5, 0.5]]}}, "values": {"volume_Å3_per_atom": 16.97, "density_g_per_cm3": 6.3, "formation_energy_eV_per_atom": 0.046, "band_gap_eV": 0.0, "magnetic_order": "none"}, "measured": ["Measured at an unlisted temperature: a = 7.439 Å (Physica Status Solidi, Sectio A: Applied Research 31, 655, 1975; COD 1539828). The relaxed volume is 1.1% smaller."], "notes_on_the_results": {"notes": ["Relaxed ZrV₂: space group Fd-3m, 6 atoms in the primitive cell, 16.97 Å³ per atom, 6.30 g/cm³", "Neighbours: Zr has 12 V at 3.07 Å and 4 Zr at 3.21 Å. V has 6 V at 2.62 Å and 6 Zr at 3.07 Å [icosahedron].", "Formation energy: 0.046 eV per atom, from hcp Zr (space group P6_3/mmc) and bcc V (space group Im-3m).", "Magnetism: no moments. No lower state came from starting with parallel or opposed spins.", "Band gap (RPBE): none, so it is a metal. The density of states at the Fermi level, averaged over about 0.1 eV, is 2.18 per eV per atom."]}, "run_times": {"this_calculation": ["RPBE single point, 12 runs: from 4 s (6 atoms, 5×5×5 k-mesh, spin-polarised) to 95 s (12 atoms, 256 k-points, spin-polarised, light settings) on 4 vCPUs, summing to 4.7 min.", "RPBE relaxation (6 atoms, 7×7×7 k-mesh, 4 steps): 11 s on 4 vCPUs (Intel Xeon).", "RPBE single point with band energies (6 atoms, 432 k-points, bands at 83 k-points): 18 s on 4 vCPUs (Intel Xeon).", "Together these used 21 vCPU-minutes."]}}